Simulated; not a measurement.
{"formula": "YNp2O6", "space_group": "P-3m1", "property": "relaxed structure and formation energy", "method": {"name": "r²SCAN", "program": "dft", "known_error": "On compounds of Pa to Cm in our tests, with or without rVV10, it missed over 50 measured formation enthalpies by 0.07 to 0.08 eV per atom and 147 volumes by 2.2% on average."}, "notes": ["A learned potential took the relaxation's first steps, and DFT finished it. No distortion of lower symmetry was looked for, except any that an order of spins or orbitals brings, so the crystal may be unstable against one.", "The values with spin–orbit coupling rest on a further run, with no atom moved and the spins started along c. All the others leave it out. With Pa to Cm we haven't tested the coupling's effect on the formation energy against measurement, and it can differ much between functionals and between programs.", "The hull is built from a list of measured and predicted phases of these elements, in the same method. Most of those were relaxed by a learned potential and then loosely by DFT, which in a few left the potential's cell as it was.", "In our tests the cohesive energies of 22 transition metals missed by 0.4 eV per atom on average, and a compound carries its elements' errors in proportion.", "In our tests the cohesive energies of Th to Cm missed by up to 1 eV per atom.", "The states at the Fermi level are averaged over about 0.1 eV.", "A label such as O1 counts that element's sites, in the structure's order.", "The formation energy is relative to hcp Y (ferromagnetic in r²SCAN, unlike the real metal; the moments lower that metal by about 40 meV per Y atom), α-Np and O₂ molecules.", "A partly filled 5f shell has several states in r²SCAN, and a calculation can end in one that is up to 0.1 eV per atom above the lowest, with another gap and another ranking of the magnetic orders.", "The moments on neptunium are the spins alone, without the orbital moment, which opposes the spin and is usually as large or larger. The real moments on neptunium, and their order, may be quite different, or they may vanish.", "Neptunium has no stable isotope, so this crystal is radioactive.", "r²SCAN can give a metal moments that are too large, or that the real one lacks, and can choose the wrong order."], "caution": "Some of these results are doubtful; see the notes after them.", "values": {"formation_energy_eV_per_atom": -3.634, "energy_above_hull_meV_per_atom": 24, "cohesive_energy_eV_per_atom": 6.95, "band_gap_eV": 0.0, "states_at_fermi_level_per_eV_per_atom": 0.61, "unenhanced_sommerfeld_coefficient_mJ_per_K2_per_mol_of_atoms": 1.43, "density_g_per_cm3": 9.43, "volume_Å3_per_atom": 12.89, "magnetic_order": "ferromagnetic", "kind_of_order_is_decided_in_this_method": false, "net_moment_μB_per_formula_unit": 5.0, "formation_energy_with_spin_orbit_eV_per_atom": -3.648, "band_gap_with_spin_orbit_eV": 0.0, "states_at_fermi_level_with_spin_orbit_per_eV_per_atom": 0.75, "dimensions_of_bonding": 3, "is_polar": false, "nearest_neighbours_Å": {"Np–O": 2.13, "Y–O": 2.37}, "neighbours": {"Y": "8 O (2 at 2.37 and 6 at 2.38 Å) [YO₈ cube]", "Np": "8 O at 2.13 to 2.36 Å [NpO₈ cube]", "O1": "3 Np at 2.31 Å and 1 Y at 2.37 Å", "O2": "1 Np at 2.13 Å and 3 Y at 2.38 Å", "O3": "4 Np (1 at 2.26 and 3 at 2.36 Å)"}, "shortest_distances_of_other_pairs_Å": {"Y–Np": 3.72, "Np–Np": 3.78, "Y–Y": 3.85}, "lowest_mixture_of_other_formulas": [{"formula": "YNpO4", "space_group": "R-3m", "share_of_atoms": 0.583, "formation_energy_eV_per_atom": -3.639, "structure_is_from": "Alexandria"}, {"formula": "YNp9O20", "space_group": "P-1", "share_of_atoms": 0.417, "formation_energy_eV_per_atom": -3.684, "structure_is_by_analogy": true}], "energy_above_that_mixture_meV_per_atom": 24}, "structure": {"cell": {"a": 3.851, "c": 9.032}, "sites": [["Y", "1a", 0, 0, 0], ["Np", "2d", "1/3", "2/3", 0.3306], ["O", "2c", 0, 0, 0.2624], ["O", "2d", "1/3", "2/3", 0.0943], ["O", "2d", "1/3", "2/3", 0.5804]], "relaxed_in": "r²SCAN", "before_relaxation": {"source": "a calculated one from the Alexandria database", "space_group": "P-3m1", "cell": {"a": 3.827, "c": 9.171}, "sites": [["Y", "1a", 0, 0, 0], ["Np", "2d", "1/3", "2/3", 0.3316], ["O", "2c", 0, 0, 0.2636], ["O", "2d", "1/3", "2/3", 0.0958], ["O", "2d", "1/3", "2/3", 0.5811]]}}, "notes_on_the_results": {"notes": ["Through its 8 O, Y shares edges with 6 Y and 6 Np. Through its 8 O, Np shares edges with 3 Y and 9 Np.", "Another structure of this formula, one built by analogy with a form of YU₂O₆, in space group Immm, lies 8 meV per atom below the crystal. That structure has a formation energy of −3.642 eV per atom and 12.8 Å³ per atom, and is listed with 9 atoms in its primitive cell. On its own mesh of k-points, that structure's gap is zero in r²SCAN (a full calculation may find another magnetic order, and a gap that differs by about 1 eV).", "The magnetic order is undecided, since the lowest states are too close to rank with confidence.", "A distortion to a lower symmetry strains the crystal by up to 1.5% and shifts atoms by up to 0.02 Å, which is averaged out in the structure that is given. Before that averaging, Np has 8 O at 2.13 to 2.38 Å.", "r²SCAN puts the filled 5f levels of neptunium too high and the empty ones too low, which can close a gap, and then makes its magnetic order unreliable. Such salts are usually insulators, so the real crystal may well have a gap."]}, "run_times": {"relaxation_and_ground_state": ["The learned potential PET-OMat, first guess at the structure, which DFT may not use (9 atoms): 8 s on 4 vCPUs (Intel Xeon).", "r²SCAN single point, 16 runs: from 5 s (9 atoms, 243 k-points, light settings) to 2.1 min (9 atoms, 243 k-points, spin-polarised, light settings) on 4 vCPUs, summing to 15 min.", "r²SCAN single point, 15 runs (spin-polarised): from 17 s (18 atoms, 126 k-points, light settings) to 4.4 min (36 atoms, 144 k-points, light settings) on 16 vCPUs, summing to 20 min.", "r²SCAN relaxation, 6 runs (spin-polarised): from 29 s (9 atoms, 400 k-points, 8 steps) to 32 min (36 atoms, 384 k-points, 10 steps) on 16 vCPUs, summing to 51 min.", "r²SCAN single point with band energies, 3 runs (9 atoms, 768 k-points, spin-polarised): from 31 s (bands at 15 k-points) to 1.8 min (bands at 496 k-points) on 16 vCPUs, summing to 3.7 min.", "r²SCAN single point with density of states (9 atoms, 192 k-points, 1,536-point k-mesh for the density of states, spin-polarised): 43 s on 16 vCPUs (Intel Xeon).", "r²SCAN+SOC single point with density of states (9 atoms, 192 k-points, 1,536-point k-mesh for the density of states): 2.0 min on 16 vCPUs (AMD EPYC).", "Together these used 22 vCPU-hours."]}}